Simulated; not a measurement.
{"formula": "FePd4", "space_group": "I4/m", "property": "relaxed structure and formation energy", "method": {"name": "r²SCAN", "program": "dft", "known_error": "On magnetic metals in our tests, it missed measured formation enthalpies by 0.08 eV per atom and volumes by 2% on average. Its competing phases and elements may have used one too. Put on one zero, their energies agreed within 0.13 meV per atom in nine of ten, but about one magnetic run in fifty ended in another state."}, "notes": ["A learned potential took the relaxation's first steps, and DFT finished it. No distortion of lower symmetry was looked for, except any that an order of spins or orbitals brings, so the crystal may be unstable against one.", "The hull is built from a list of measured and predicted phases of these elements, in the same method. Most of those were relaxed by a learned potential and then loosely by DFT, which in a few left the potential's cell as it was.", "In our tests the cohesive energies of 22 transition metals missed by 0.4 eV per atom on average, and a compound carries its elements' errors in proportion.", "The states at the Fermi level are averaged over about 0.1 eV.", "The formation energy is relative to ferromagnetic bcc Fe and fcc Pd (ferromagnetic in r²SCAN, unlike the real metal; the moments lower it by about 10 meV per atom).", "Our list of phases has no other structure of this formula, so none was compared.", "r²SCAN puts the magnetic metals Cr, Fe and Co too low in energy beside many of their compounds, so one that has been made can seem unstable, most of all where that element is among its competing phases. In our tests, the formation energies of CoSb, Co₂P, Zr₂Co, HfCo₂, FeGe, FeSi and Cr₃Si lay about 0.1 to 0.2 eV per atom above measured ones, but those of Pt's alloys with Cr or Fe (CrPt₃, FePt, FePt₃ and Fe₃Pt) lay about as far below.", "r²SCAN can give a metal moments that are too large, or that the real one lacks, and can choose the wrong order."], "values": {"formation_energy_eV_per_atom": -0.122, "energy_above_hull_meV_per_atom": 26, "cohesive_energy_eV_per_atom": 4.34, "band_gap_eV": 0.0, "states_at_fermi_level_per_eV_per_atom": 0.82, "unenhanced_sommerfeld_coefficient_mJ_per_K2_per_mol_of_atoms": 1.93, "density_g_per_cm3": 11.01, "volume_Å3_per_atom": 14.52, "magnetic_order": "ferromagnetic", "kind_of_order_is_decided_in_this_method": true, "net_moment_μB_per_formula_unit": 4.58, "dimensions_of_bonding": 3, "is_polar": false, "nearest_neighbours_Å": {"Pd–Pd": 2.72, "Fe–Pd": 2.73}, "neighbours": {"Fe": "12 Pd (8 at 2.73 and 4 at 2.74 Å) [cuboctahedron]", "Pd": "9 Pd (4 at 2.72, 4 at 2.76 and 1 at 2.78 Å) and 3 Fe (2 at 2.73 and 1 at 2.74 Å) [cuboctahedron]"}, "shortest_distances_of_other_pairs_Å": {"Fe–Fe": 3.87}, "lowest_mixture_of_other_formulas": [{"formula": "Fe2Pd7", "space_group": "Fmmm", "share_of_atoms": 0.6, "formation_energy_eV_per_atom": -0.157, "structure_is_by_analogy": true}, {"formula": "FePd5", "space_group": "Cmmm", "share_of_atoms": 0.4, "formation_energy_eV_per_atom": -0.135, "structure_is_from": "Alexandria"}], "energy_above_that_mixture_meV_per_atom": 26}, "structure": {"cell": {"a": 6.123, "c": 3.874}, "sites": [["Fe", "2a", 0, 0, 0], ["Pd", "8h", 0.2029, 0.3989, 0]], "relaxed_in": "r²SCAN", "before_relaxation": {"source": "a calculated one, made by putting other elements into a structure from the Materials Project or the Crystallography Open Database and relaxing it with the learned potential PET-OMat", "space_group": "I4/m", "cell": {"a": 6.172, "c": 3.884}, "sites": [["Fe", "2a", 0, 0, 0], ["Pd", "8h", 0.2037, 0.3984, 0]]}}, "run_times": {"relaxation_and_ground_state": ["r²SCAN single point, 7 runs: from 5 s (5 atoms, 160 k-points, spin-polarised) to 17 s (5 atoms, 1,215 k-points, spin-polarised) on 4 vCPUs (AMD EPYC), summing to 70 s.", "r²SCAN single point, 7 runs (spin-polarised): from 9 s (10 atoms, 320 k-points, light settings) to 36 s (20 atoms, 320 k-points) on 16 vCPUs (AMD EPYC), summing to 1.8 min.", "r²SCAN relaxation, 3 runs (spin-polarised): from 8 s (5 atoms, 500 k-points, 5 steps) to 23 s (20 atoms, 150 k-points, 4 steps) on 16 vCPUs (AMD EPYC), summing to 43 s.", "r²SCAN single point with band energies (5 atoms, 1,280 k-points, bands at 411 k-points, spin-polarised): 13 s on 16 vCPUs (AMD EPYC).", "Together these used 49 vCPU-minutes."]}}